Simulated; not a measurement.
{"subject": "A step of wet etching: the Ga–O bond of Ga(OH)₂(H₂O)–OSi(OH)₃, attacked in water by HF₂⁻, with 3 further water molecules", "context": "The cluster is a free molecule that stands for one site of a silicate of Ga, with no lattice to hold it. A metal starts with at most four neighbours here, fewer than it has in many solids, and so may react far more easily than its film. Its levels include its uptake of water, which is taken to be fast, so they aren't like for like with a nonmetal's. It can take up only the case's own few waters, which it shares with any second metal, so it may still have too few. The etchant is met in buffered and dilute HF. Clusters and etchants are crossed systematically, so this needn't be a workable etch, and one step's rate isn't a film's etch rate.", "cluster_smiles": "O[Si](O)(O)[O:2][Ga:1]([OH])([OH])<-[OH2]", "etchant_smiles": "[F-:3].F", "numbered_atoms": "1 is the centre, 2 leaves it, and 3 or an atom like it attacks. Protons on N, O, S and halogens are free to move, so the names are of the starting forms.", "total_charge": -1, "method": {"search": "A learned potential (OrbMol-v2), with a correction for the solvent that we fitted to DFT, searched at random for the complexes, intermediates and saddles, with protons passing directly or by way of the other molecules. It kept only paths on which the named etchant breaks the named bond, though a water may bind the centre too, and which leave the cluster's other bonds whole. So an attack by another of the molecules, on another bond or on a capping group may be faster. It also left out structures with a further bridge to a metal, which can be much lower. Most of that search ran on a quicker network that we taught to copy the potential, which then refined the lowest. A second search tried more of the waters on each metal, and other ways of sharing them and their protons, at the minima and saddles of the likelier paths, and a third did so again at those that then seemed to decide the barrier. DFT converged those that seemed clearly lower, and ωB97M-V chose among them. B3LYP-D4 binds each of a metal's ligands about 10 kJ/mol more weakly than ωB97M-V. That, and its liking for H₃O⁺, were then allowed for in choosing those forms, the paths and the side wells. All structures are closed shells, so no path by way of radicals, or of the solid's own electrons and holes, was searched.", "structures_and_vibrations": "B3LYP-D4 in PySCF, in a C-PCM continuum of water with SMD's radii (but at least 2 Å for metals), then converged the lowest candidates, followed each saddle downhill to both its ends by relaxations in short steps, and gave the vibrations, by differences of its forces. Its basis is def2-SVP on H to F, and def2-TZVP on heavier atoms without the main groups' f functions, with diffuse functions on N, chalcogens and halogens. Every structure, vibration and energy here is from DFT or beyond. ", "energies": "Final energies are single points by PySCF, in the def2-TZVPD basis with density fitting, in SMD's continuum of water at 25 °C, with SMD18's radii for Br and I and at least 2 Å for each metal. Elements past Kr have def2's scalar-relativistic core potentials, and there is no other relativity, no spin–orbit coupling and no counterpoise correction. The second continuum is C-PCM, with 1.2 times the van der Waals radii (1.32 Å for H, and at least 2.4 Å for metals) and no surface tensions. The values in a vacuum are on the same structures. There most ions with two or more negative charges don't bind their last electrons, which only the basis holds in. CCSD(T) is a composite estimate of its basis limit in a vacuum, with ωB97M-V's solvation energy added: Hartree–Fock in quadruple zeta, MP2's correlation extrapolated from triple and quadruple zeta (both by PySCF), and Psi4's DLPNO-CCSD(T) less its local MP2 in triple zeta, with its normal cut-offs, but for a tight one on pairs and looser ones on triples. The bases are jun-cc-pV(n+d)Z for H, B to F and Al to Cl, cc-pwCVnZ for the d block, and aug-cc-pwCVnZ less its highest diffuse shell for the heavier p block, with core potentials from Cu on. The d block's outer cores and the heavier p block's d shells are correlated, and other cores are frozen. On 14 small reactions of ours, the local approximation was 0.014 eV (0.6% of their mean size) from canonical CCSD(T) on average, and at most 0.04 eV (3%), and bound every complex a little too weakly.", "charges_and_bond_orders": "Charges, Wiberg's bond orders (both in intrinsic atomic orbitals) and frontier levels are ωB97M-V's in SMD. Atoms are numbered by their lines in that point's own structure, and angles are in degrees.", "free_energies": "A free energy adds to each method's energy the zero-point and thermal terms of a rigid rotor and harmonic oscillator, with Grimme's free-rotor entropy for soft modes, at 1 mol/L. Each state is the lowest arrangement that was found for it, with no symmetry number or entropy of conformers, so values are for one bond. Changes of conformer and of hydrogen bonds, the moves of protons away from an intermediate's centre or within the reactants' and products' complexes, and a metal's uptake of water are all taken to be fast.", "barriers_and_rates": "The barrier is the largest rise in free energy along the path, from the separate reactants, their complex, or any intermediate that is reached before that rise's top. B3LYP-D4, with estimated thermal terms, judges which minima off the path are so reached. But where such a minimum seemed deep enough to raise the barrier, and its way in lay within about 30 kJ/mol of that top, ωB97M-V at 25 °C settles it for all methods. Every method's barrier is along the path that is lowest by ωB97M-V, which needn't be its own lowest. Rates are Eyring's, with no tunnelling or recrossing. The continuum is that of pure water at 25 °C at every temperature, which is a rough stand-in for a hot or concentrated bath, and its own entropy is counted in the energy. Bringing molecules together costs a gas's entropy here, so a barrier from the separate reactants probably grows too fast with temperature, by roughly 15 kJ/mol in 100 K, and these rates give no reliable activation energy."}, "known_errors": "These calculations missed their check against measurements, in every method. On 31 measured rates of molecules in water, ωB97M-V's barriers are 13 kJ/mol (17%) off on average, which is over a hundredfold in rate. It orders 49 of 53 clearly different pairs of molecules' rates rightly, but its differences are about as far off as the measured ones are large. Against 19 etch rates of Si, Ge and their compounds, each taken as one site's barrier, it's 27 kJ/mol (30%) off, and orders only 16 of 21 clear pairs rightly, so it doesn't predict selectivities. Its 22 activation energies are 30 kJ/mol (51%) too low on average. No molecule tested an oxidation, fluoride's attack on Si, or any bond of Si or Ge but Si–O, and nothing tested HfO₂, ZrO₂, a low-k film or any III–V compound but AlN. For metals, ωB97M-V's barriers are 15 kJ/mol (29%) too low on average for eight exchanges on dissolved Al and Ga. Against nine etch rates of metals' oxides they are 44 (54%) too low, and order only 8 of 14 clear pairs rightly. In our own tests, three new searches in place of the one, with an earlier and less thorough way of following them up, moved 102 barriers by 4 kJ/mol (6%) on average, 13 of them by over 10, and by at most 26. Converging and vibrating the structures again in a triple-zeta basis on every atom moved 21 smaller cases' barriers by 1.2 kJ/mol (1.4%) on average, and by at most 4. The forces leave out the grid's response. Adding it, on a finer grid, moved 34 structures' free energies by 0.3 kJ/mol on average (0.4% of a typical barrier), and by at most 3.", "separate_reactants": {"about": "The zero of every level is the cluster alone at 1 mol/L, and the etchant together with its waters at 1 mol/L, each in the continuum. Its metal has taken up no more water there, so the other levels include any that it then binds. The etchant's waters are arranged as in a further search, for forms with fewer hydrogen bonds, whose softer vibrations lower the free energy. ", "cluster": {"centre": "Ga6", "centre's_charge": 1.41, "centre's_neighbours": [{"atoms": "Ga6–O5", "group": "O(Si), which leaves", "length_ang": 1.839, "bond_order": 0.61, "charge": -1.03, "hydrogen_bonds_accepted": 0}, {"atoms": "Ga6–O7", "group": "OH", "length_ang": 1.827, "bond_order": 0.72, "charge": -0.93, "hydrogen_bonds_accepted": 0, "angle_from_the_leaving_atom": 117}, {"atoms": "Ga6–O8", "group": "OH", "length_ang": 1.824, "bond_order": 0.72, "charge": -0.93, "hydrogen_bonds_accepted": 0, "angle_from_the_leaving_atom": 110}, {"atoms": "Ga6–O9", "group": "OH₂", "length_ang": 2.008, "bond_order": 0.38, "charge": -0.69, "hydrogen_bonds_accepted": 0, "angle_from_the_leaving_atom": 99}], "highest_filled_eV": -11.0, "lowest_empty_eV": 0.36}, "etchant_with_its_waters": {"molecules": "HF₂⁻ + 3 H₂O", "highest_filled_eV": -11.33, "imaginary_modes_counted_as_real_per_cm": ["52i"]}}, "mechanism": "binding first: the metal takes a new group, beside its waters or in place of one, and the bond breaks afterwards", "lowest_path_found": [{"point": "the reactants' complex", "molecules": "GaSiH₁₀O₈⁺ + 2 F⁻ + 2 H₂O", "free_energy_at_25_C_kJ_per_mol": {"ωB97M-V": -10.0, "PBE0-D3(BJ)": -12.9, "r²SCAN-D4": -29.9, "LC-ωPBE-D3(BJ)": -4.5, "ωB97M-V in C-PCM": -14.0}, "energy_without_thermal_terms_by_ωB97M-V_kJ_per_mol": -109.8, "centre": "Ga6", "centre's_charge": 1.35, "centre's_neighbours": [{"atoms": "Ga6–O5", "group": "O(Si), which leaves", "length_ang": 1.838, "bond_order": 0.62, "charge": -1.03, "hydrogen_bonds_accepted": 0}, {"atoms": "Ga6–O7", "group": "OH₂", "length_ang": 1.948, "bond_order": 0.45, "charge": -0.72, "hydrogen_bonds_accepted": 0, "angle_from_the_leaving_atom": 115}, {"atoms": "Ga6–O8", "group": "OH", "length_ang": 1.842, "bond_order": 0.7, "charge": -0.94, "hydrogen_bonds_accepted": 0, "angle_from_the_leaving_atom": 127}, {"atoms": "Ga6–O9", "group": "OH₂", "length_ang": 2.062, "bond_order": 0.36, "charge": -0.71, "hydrogen_bonds_accepted": 0, "angle_from_the_leaving_atom": 91}, {"atoms": "Ga6–O13", "group": "OH₂", "length_ang": 2.076, "bond_order": 0.36, "charge": -0.72, "hydrogen_bonds_accepted": 0, "angle_from_the_leaving_atom": 91}]}, {"point": "saddle 1", "what": "Between the two ends of its descents, Ga6–F11 forms and H19 moves from F10 to O8.", "unstable_mode_per_cm": "116i", "that_mode_mostly_changes": ["Ga6–F11"], "free_energy_at_25_C_kJ_per_mol": {"ωB97M-V": 17.7, "PBE0-D3(BJ)": 9.5, "r²SCAN-D4": -4.2, "LC-ωPBE-D3(BJ)": 21.4, "ωB97M-V in C-PCM": 9.1}, "energy_without_thermal_terms_by_ωB97M-V_kJ_per_mol": -76.8, "centre": "Ga6", "centre's_charge": 1.37, "centre's_neighbours": [{"atoms": "Ga6–O5", "group": "O(Si), which leaves", "length_ang": 1.829, "bond_order": 0.64, "charge": -1.02, "hydrogen_bonds_accepted": 0}, {"atoms": "Ga6–O7", "group": "OH", "length_ang": 1.82, "bond_order": 0.74, "charge": -0.93, "hydrogen_bonds_accepted": 0, "angle_from_the_leaving_atom": 127}, {"atoms": "Ga6–O8", "group": "OH₂", "length_ang": 1.933, "bond_order": 0.48, "charge": -0.75, "hydrogen_bonds_accepted": 0, "angle_from_the_leaving_atom": 98}, {"atoms": "Ga6–O9", "group": "OH₂", "length_ang": 1.941, "bond_order": 0.46, "charge": -0.73, "hydrogen_bonds_accepted": 0, "angle_from_the_leaving_atom": 109}, {"atoms": "Ga6–F11", "group": "F", "length_ang": 2.669, "bond_order": 0.13, "charge": -0.68, "hydrogen_bonds_accepted": 2, "angle_from_the_leaving_atom": 84}], "other_changing_bonds": [{"atoms": "O8–H19", "length_ang": 1.112, "bond_order": 0.52}, {"atoms": "F10–H19", "length_ang": 1.258, "bond_order": 0.31}]}, {"point": "intermediate 1", "what": "an intermediate with the bond whole, and a new group other than water on the metal", "molecules": "GaSiH₆O₆F + F⁻ + 4 H₂O", "free_energy_at_25_C_kJ_per_mol": {"ωB97M-V": -26.0, "PBE0-D3(BJ)": -34.7, "r²SCAN-D4": -42.8, "LC-ωPBE-D3(BJ)": -21.2, "ωB97M-V in C-PCM": -39.5}, "energy_without_thermal_terms_by_ωB97M-V_kJ_per_mol": -121.2, "centre": "Ga6", "centre's_charge": 1.43, "centre's_neighbours": [{"atoms": "Ga6–O5", "group": "O(Si), which leaves", "length_ang": 1.828, "bond_order": 0.64, "charge": -1.03, "hydrogen_bonds_accepted": 0}, {"atoms": "Ga6–O7", "group": "OH₂", "length_ang": 1.917, "bond_order": 0.48, "charge": -0.75, "hydrogen_bonds_accepted": 0, "angle_from_the_leaving_atom": 109}, {"atoms": "Ga6–O9", "group": "OH", "length_ang": 1.838, "bond_order": 0.67, "charge": -0.89, "hydrogen_bonds_accepted": 1, "angle_from_the_leaving_atom": 109}, {"atoms": "Ga6–F11", "group": "F", "length_ang": 1.815, "bond_order": 0.59, "charge": -0.63, "hydrogen_bonds_accepted": 0, "angle_from_the_leaving_atom": 110}]}, {"point": "saddle 2", "what": "Between the two ends of its descents, Ga6–F10 forms.", "unstable_mode_per_cm": "99i", "that_mode_mostly_changes": ["Ga6–F10"], "free_energy_at_25_C_kJ_per_mol": {"ωB97M-V": 7.9, "PBE0-D3(BJ)": 2.3, "r²SCAN-D4": -8.1, "LC-ωPBE-D3(BJ)": 13.3, "ωB97M-V in C-PCM": -3.3}, "energy_without_thermal_terms_by_ωB97M-V_kJ_per_mol": -86.9, "centre": "Ga6", "centre's_charge": 1.39, "centre's_neighbours": [{"atoms": "Ga6–O5", "group": "O(Si), which leaves", "length_ang": 1.843, "bond_order": 0.6, "charge": -1.01, "hydrogen_bonds_accepted": 1}, {"atoms": "Ga6–O7", "group": "OH₂", "length_ang": 1.943, "bond_order": 0.46, "charge": -0.72, "hydrogen_bonds_accepted": 0, "angle_from_the_leaving_atom": 104}, {"atoms": "Ga6–O9", "group": "OH", "length_ang": 1.838, "bond_order": 0.67, "charge": -0.9, "hydrogen_bonds_accepted": 1, "angle_from_the_leaving_atom": 118}, {"atoms": "Ga6–F10", "group": "F", "length_ang": 2.761, "bond_order": 0.12, "charge": -0.73, "hydrogen_bonds_accepted": 2, "angle_from_the_leaving_atom": 85}, {"atoms": "Ga6–F11", "group": "F", "length_ang": 1.815, "bond_order": 0.59, "charge": -0.63, "hydrogen_bonds_accepted": 0, "angle_from_the_leaving_atom": 110}]}, {"point": "intermediate 2", "what": "an intermediate with the bond whole, and a new group other than water on the metal", "molecules": "GaSiH₆O₆F₂⁻ + 4 H₂O", "free_energy_at_25_C_kJ_per_mol": {"ωB97M-V": -36.7, "PBE0-D3(BJ)": -33.9, "r²SCAN-D4": -49.7, "LC-ωPBE-D3(BJ)": -25.2, "ωB97M-V in C-PCM": -52.8}, "energy_without_thermal_terms_by_ωB97M-V_kJ_per_mol": -132.1, "centre": "Ga6", "centre's_charge": 1.36, "centre's_neighbours": [{"atoms": "Ga6–O5", "group": "O(Si), which leaves", "length_ang": 1.886, "bond_order": 0.54, "charge": -1.02, "hydrogen_bonds_accepted": 1}, {"atoms": "Ga6–O7", "group": "OH₂", "length_ang": 2.068, "bond_order": 0.35, "charge": -0.73, "hydrogen_bonds_accepted": 0, "angle_from_the_leaving_atom": 91}, {"atoms": "Ga6–O9", "group": "OH", "length_ang": 1.877, "bond_order": 0.6, "charge": -0.9, "hydrogen_bonds_accepted": 1, "angle_from_the_leaving_atom": 118}, {"atoms": "Ga6–F10", "group": "F", "length_ang": 1.945, "bond_order": 0.43, "charge": -0.65, "hydrogen_bonds_accepted": 1, "angle_from_the_leaving_atom": 93}, {"atoms": "Ga6–F11", "group": "F", "length_ang": 1.841, "bond_order": 0.55, "charge": -0.65, "hydrogen_bonds_accepted": 0, "angle_from_the_leaving_atom": 116}]}, {"point": "saddle 3", "what": "Between the two ends of its descents, H26 moves from O14 to O5.", "unstable_mode_per_cm": "345i", "that_mode_mostly_changes": ["O5–H26", "O14–H26"], "free_energy_at_25_C_kJ_per_mol": {"ωB97M-V": -5.4, "PBE0-D3(BJ)": -11.2, "r²SCAN-D4": -30.3, "LC-ωPBE-D3(BJ)": 2.1, "ωB97M-V in C-PCM": -22.7}, "energy_without_thermal_terms_by_ωB97M-V_kJ_per_mol": -93.5, "centre": "Ga6", "centre's_charge": 1.36, "centre's_neighbours": [{"atoms": "Ga6–O5", "group": "O(Si), which leaves", "length_ang": 2.034, "bond_order": 0.38, "charge": -0.96, "hydrogen_bonds_accepted": 1}, {"atoms": "Ga6–O7", "group": "OH", "length_ang": 1.896, "bond_order": 0.56, "charge": -0.84, "hydrogen_bonds_accepted": 2, "angle_from_the_leaving_atom": 89}, {"atoms": "Ga6–O9", "group": "OH", "length_ang": 1.879, "bond_order": 0.61, "charge": -0.89, "hydrogen_bonds_accepted": 1, "angle_from_the_leaving_atom": 89}, {"atoms": "Ga6–F10", "group": "F", "length_ang": 1.881, "bond_order": 0.48, "charge": -0.62, "hydrogen_bonds_accepted": 1, "angle_from_the_leaving_atom": 90}, {"atoms": "Ga6–F11", "group": "F", "length_ang": 1.92, "bond_order": 0.47, "charge": -0.69, "hydrogen_bonds_accepted": 0, "angle_from_the_leaving_atom": 179}], "other_changing_bonds": [{"atoms": "O5–H26", "length_ang": 1.281, "bond_order": 0.34}, {"atoms": "O14–H26", "length_ang": 1.147, "bond_order": 0.48}]}, {"point": "intermediate 3", "what": "an intermediate with the bond whole, and a new group other than water on the metal", "molecules": "GaSiH₆O₆F₂⁻ + 4 H₂O", "free_energy_at_25_C_kJ_per_mol": {"ωB97M-V": -21.8, "PBE0-D3(BJ)": -22.1, "r²SCAN-D4": -37.4, "LC-ωPBE-D3(BJ)": -11.0, "ωB97M-V in C-PCM": -42.0}, "energy_without_thermal_terms_by_ωB97M-V_kJ_per_mol": -109.7, "centre": "Ga6", "centre's_charge": 1.38, "centre's_neighbours": [{"atoms": "Ga6–O5", "group": "OH(Si), which leaves", "length_ang": 2.175, "bond_order": 0.28, "charge": -0.87, "hydrogen_bonds_accepted": 0}, {"atoms": "Ga6–O7", "group": "OH", "length_ang": 1.868, "bond_order": 0.61, "charge": -0.89, "hydrogen_bonds_accepted": 1, "angle_from_the_leaving_atom": 85}, {"atoms": "Ga6–O9", "group": "OH", "length_ang": 1.878, "bond_order": 0.58, "charge": -0.85, "hydrogen_bonds_accepted": 2, "angle_from_the_leaving_atom": 86}, {"atoms": "Ga6–F10", "group": "F", "length_ang": 1.855, "bond_order": 0.51, "charge": -0.61, "hydrogen_bonds_accepted": 1, "angle_from_the_leaving_atom": 85}, {"atoms": "Ga6–F11", "group": "F", "length_ang": 1.891, "bond_order": 0.49, "charge": -0.68, "hydrogen_bonds_accepted": 0, "angle_from_the_leaving_atom": 178}], "imaginary_modes_counted_as_real_per_cm": ["4i"]}, {"point": "saddle 4", "what": "Between the two ends of its descents, Ga6–O5 breaks.", "unstable_mode_per_cm": "37i", "that_mode_mostly_changes": ["O5–Ga6"], "free_energy_at_25_C_kJ_per_mol": {"ωB97M-V": -17.1, "PBE0-D3(BJ)": -19.7, "r²SCAN-D4": -28.4, "LC-ωPBE-D3(BJ)": -8.3, "ωB97M-V in C-PCM": -33.7}, "energy_without_thermal_terms_by_ωB97M-V_kJ_per_mol": -102.5, "centre": "Ga6", "centre's_charge": 1.43, "centre's_neighbours": [{"atoms": "Ga6–O5", "group": "OH(Si), which leaves", "length_ang": 3.122, "bond_order": 0.06, "charge": -0.92, "hydrogen_bonds_accepted": 0}, {"atoms": "Ga6–O7", "group": "OH", "length_ang": 1.842, "bond_order": 0.66, "charge": -0.88, "hydrogen_bonds_accepted": 1, "angle_from_the_leaving_atom": 74}, {"atoms": "Ga6–O9", "group": "OH", "length_ang": 1.853, "bond_order": 0.62, "charge": -0.85, "hydrogen_bonds_accepted": 2, "angle_from_the_leaving_atom": 77}, {"atoms": "Ga6–F10", "group": "F", "length_ang": 1.835, "bond_order": 0.56, "charge": -0.65, "hydrogen_bonds_accepted": 0, "angle_from_the_leaving_atom": 175}, {"atoms": "Ga6–F11", "group": "F", "length_ang": 1.835, "bond_order": 0.53, "charge": -0.61, "hydrogen_bonds_accepted": 1, "angle_from_the_leaving_atom": 72}], "other_imaginary_modes_counted_as_real_per_cm": ["13i"]}, {"point": "the products' complex", "molecules": "SiH₄O₄ + GaH₂O₂F₂⁻ + 4 H₂O", "free_energy_at_25_C_kJ_per_mol": {"ωB97M-V": -22.1, "PBE0-D3(BJ)": -28.4, "r²SCAN-D4": -35.8, "LC-ωPBE-D3(BJ)": -13.6, "ωB97M-V in C-PCM": -37.4}, "energy_without_thermal_terms_by_ωB97M-V_kJ_per_mol": -117.7, "centre": "Ga6", "centre's_charge": 1.45, "centre's_neighbours": [{"atoms": "Ga6–O5", "group": "OH(Si), which leaves", "length_ang": 3.769, "bond_order": 0, "charge": -0.95, "hydrogen_bonds_accepted": 0}, {"atoms": "Ga6–O7", "group": "OH", "length_ang": 1.852, "bond_order": 0.61, "charge": -0.85, "hydrogen_bonds_accepted": 2}, {"atoms": "Ga6–O9", "group": "OH", "length_ang": 1.829, "bond_order": 0.68, "charge": -0.9, "hydrogen_bonds_accepted": 1}, {"atoms": "Ga6–F10", "group": "F", "length_ang": 1.845, "bond_order": 0.52, "charge": -0.61, "hydrogen_bonds_accepted": 1}, {"atoms": "Ga6–F11", "group": "F", "length_ang": 1.825, "bond_order": 0.57, "charge": -0.64, "hydrogen_bonds_accepted": 0}]}], "barrier": {"at_25_C_kJ_per_mol": {"ωB97M-V": 34.0, "PBE0-D3(BJ)": 37.0, "r²SCAN-D4": 34.7, "LC-ωPBE-D3(BJ)": 34.5, "ωB97M-V in C-PCM": 36.1}, "range_over_the_methods_kJ_per_mol": 3.0, "that_range_as_percent_of_ωB97M-V's_barrier": 9, "by_ωB97M-V_it_runs": "from intermediate 1 to saddle 2", "its_parts_by_ωB97M-V_kJ_per_mol": {"energy_in_a_vacuum": 95.2, "the_continuum": -60.9, "zero_point_energy": -1.2, "thermal_enthalpy": -1.0, "minus_T_times_entropy": 1.9}, "the_same_rise_by_the_structures'_B3LYP-D4_kJ_per_mol": 31.3}, "rates": [{"celsius": 25, "barrier_by_ωB97M-V_kJ_per_mol": 34.0, "log10_of_the_rate_per_second_with_1_mol_per_L_of_etchant": {"ωB97M-V": 6.8, "PBE0-D3(BJ)": 6.3, "r²SCAN-D4": 6.7, "LC-ωPBE-D3(BJ)": 6.8, "ωB97M-V in C-PCM": 6.5}}, {"celsius": 80, "barrier_by_ωB97M-V_kJ_per_mol": 34.3, "log10_of_the_rate_per_second_with_1_mol_per_L_of_etchant": {"ωB97M-V": 7.8, "PBE0-D3(BJ)": 7.3, "r²SCAN-D4": 7.7, "LC-ωPBE-D3(BJ)": 7.4, "ωB97M-V in C-PCM": 7.5}}], "other_minima": [{"point": "intermediate 4", "what": "an intermediate with the bond whole, and a new group other than water on the metal", "molecules": "GaSiH₈O₇F + F⁻ + 3 H₂O", "free_energy_at_25_C_kJ_per_mol": {"ωB97M-V": -2.9, "PBE0-D3(BJ)": -5.4, "r²SCAN-D4": -21.4, "LC-ωPBE-D3(BJ)": 4.5, "ωB97M-V in C-PCM": -18.8}, "energy_without_thermal_terms_by_ωB97M-V_kJ_per_mol": -93.8, "centre": "Ga6", "centre's_charge": 1.37, "centre's_neighbours": [{"atoms": "Ga6–O5", "group": "OH(Si), which leaves", "length_ang": 2.161, "bond_order": 0.29, "charge": -0.87, "hydrogen_bonds_accepted": 0}, {"atoms": "Ga6–O7", "group": "OH", "length_ang": 1.862, "bond_order": 0.63, "charge": -0.88, "hydrogen_bonds_accepted": 1, "angle_from_the_leaving_atom": 88}, {"atoms": "Ga6–O9", "group": "OH₂", "length_ang": 1.963, "bond_order": 0.43, "charge": -0.72, "hydrogen_bonds_accepted": 0, "angle_from_the_leaving_atom": 83}, {"atoms": "Ga6–F11", "group": "F", "length_ang": 1.881, "bond_order": 0.5, "charge": -0.68, "hydrogen_bonds_accepted": 0, "angle_from_the_leaving_atom": 170}, {"atoms": "Ga6–O13", "group": "OH", "length_ang": 1.858, "bond_order": 0.63, "charge": -0.9, "hydrogen_bonds_accepted": 1, "angle_from_the_leaving_atom": 88}]}], "ways_into_side_wells": [{"from": "intermediate 1", "to": "intermediate 4", "point": "saddle 5", "what": "Between the two ends of its descents, H26 moves from O14 to O5.", "unstable_mode_per_cm": "399i", "that_mode_mostly_changes": ["O14–H26", "O5–H26"], "free_energy_at_25_C_kJ_per_mol": {"ωB97M-V": 5.6, "PBE0-D3(BJ)": 1.9, "r²SCAN-D4": -18.9, "LC-ωPBE-D3(BJ)": 13.1, "ωB97M-V in C-PCM": -7.9}, "energy_without_thermal_terms_by_ωB97M-V_kJ_per_mol": -86.4, "centre": "Ga6", "centre's_charge": 1.35, "centre's_neighbours": [{"atoms": "Ga6–O5", "group": "OH(Si), which leaves", "length_ang": 1.95, "bond_order": 0.43, "charge": -0.91, "hydrogen_bonds_accepted": 0}, {"atoms": "Ga6–O7", "group": "OH", "length_ang": 1.868, "bond_order": 0.62, "charge": -0.89, "hydrogen_bonds_accepted": 1, "angle_from_the_leaving_atom": 108}, {"atoms": "Ga6–O8", "group": "OH₂", "length_ang": 2.126, "bond_order": 0.32, "charge": -0.72, "hydrogen_bonds_accepted": 0, "angle_from_the_leaving_atom": 85}, {"atoms": "Ga6–O9", "group": "OH", "length_ang": 1.855, "bond_order": 0.66, "charge": -0.88, "hydrogen_bonds_accepted": 1, "angle_from_the_leaving_atom": 121}, {"atoms": "Ga6–F11", "group": "F", "length_ang": 1.922, "bond_order": 0.45, "charge": -0.64, "hydrogen_bonds_accepted": 1, "angle_from_the_leaving_atom": 91}], "other_changing_bonds": [{"atoms": "O5–H26", "length_ang": 1.147, "bond_order": 0.47}, {"atoms": "O14–H26", "length_ang": 1.285, "bond_order": 0.35}]}], "net_reaction": {"about": "That bond's reaction with the neutral reagent, between separate molecules in the continuum with no explicit water, each at 1 mol/L but for water, which is pure. Against eight measured equilibria, ωB97M-V's net reactions are 28 kJ/mol (109%) too favourable for the four in which HF replaces a borate's OH, and 6 (47%) off on average for the rest. Against the NBS tables (Wagman et al., J. Phys. Chem. Ref. Data 11, Suppl. 2, 1982), ωB97M-V in SMD hydrates a lone HF 14 kJ/mol (43%) too weakly, and a water 4 kJ/mol (16%) too strongly, which by itself makes the side with HF too high.", "smiles": "F + O[Si](O)(O)[O][Ga]([OH])([OH])<-[OH2] >> O[Si](O)(O)O + [OH][Ga]([OH])(<-[OH2])[F]", "free_energy_at_25_C_kJ_per_mol": {"ωB97M-V": -30.7, "PBE0-D3(BJ)": -27.7, "r²SCAN-D4": -30.7, "LC-ωPBE-D3(BJ)": -29.7, "CCSD(T)": -27.5, "ωB97M-V in C-PCM": -22.4}, "energy_without_thermal_terms_by_ωB97M-V_kJ_per_mol": -13.9}, "other_saddles_or_held_points": {"about": "These are the structures' own B3LYP-D4 energies, with no thermal terms, above the reactants' complex. None is on the paths above.", "list": [{"between": ["the products' complex", "intermediate 4"], "is_a_saddle": true, "energy_kJ_per_mol": 21.8, "changing_bonds_ang": ["O–Ga 2.60"]}, {"between": ["the products' complex", "intermediate 2"], "is_a_saddle": true, "energy_kJ_per_mol": 28.2, "changing_bonds_ang": ["O–Ga 2.12", "O–H 1.24", "O–H 1.18"]}]}, "starts_in_the_search": 10253, "series": ["M(OH)₂(H₂O)–OSi(OH)₃, in which what changes is the element M", "Ga(OH)₂(H₂O)–OSi(OH)₃ with each etchant"], "structures_ang": {"the separate cluster": ["O 2.175 2.097 0.348", "Si 1.292 0.785 0.771", "O 1.664 0.654 2.360", "O 1.770 -0.565 -0.073", "O -0.274 0.920 0.463", "Ga -1.566 0.011 -0.479", "O -2.852 -0.854 0.489", "O -2.176 1.030 -1.864", "O -0.407 -1.412 -1.295", "H 2.099 2.431 -0.558", "H 1.258 -0.062 2.871", "H 2.695 -0.855 -0.067", "H -2.488 -1.242 1.300", "H -3.017 0.698 -2.213", "H 0.519 -1.312 -0.933", "H -0.692 -2.325 -1.120"], "the reactants' complex": ["O -2.770 1.388 0.385", "Si -1.296 1.536 1.083", "O -0.309 2.346 0.058", "O -1.481 2.520 2.402", "O -0.694 0.109 1.528", "Ga 0.350 -1.230 0.823", "O 0.854 -0.997 -1.044", "O 0.977 -2.722 1.704", "O 2.062 -0.256 1.432", "F 2.220 2.066 0.517", "F -3.022 -0.792 -0.974", "O -1.100 -0.298 -2.626", "O -1.344 -2.243 0.177", "O 2.694 0.767 -1.667", "H -2.917 0.557 -0.150", "H 0.673 2.285 0.234", "H -2.040 2.192 3.122", "H 1.609 -0.360 -1.253", "H 0.349 -3.455 1.640", "H 2.159 0.703 1.096", "H 2.886 -0.716 1.206", "H -1.047 0.661 -2.760", "H 0.093 -0.744 -1.666", "H -1.905 -0.440 -2.052", "H -2.055 -1.673 -0.286", "H -1.158 -2.989 -0.415", "H 2.607 1.354 -0.865", "H 3.604 0.433 -1.648"], "saddle 1": ["O 0.384 -0.002 2.751", "Si -0.370 -1.033 1.735", "O -0.839 -2.284 2.696", "O -1.718 -0.318 1.099", "O 0.605 -1.519 0.542", "Ga 1.604 -0.650 -0.719", "O 3.400 -0.356 -0.674", "O 1.398 -1.916 -2.165", "O 0.552 0.802 -1.461", "F -0.855 -2.435 -2.684", "F 2.136 1.063 1.258", "O -1.848 2.433 1.363", "O -1.837 -0.322 -1.610", "O 0.613 2.795 0.147", "H 1.123 0.488 2.271", "H -1.500 -2.900 2.345", "H -1.833 -0.367 0.115", "H 3.508 0.265 0.069", "H 0.350 -2.173 -2.433", "H -0.397 0.504 -1.591", "H 0.525 1.652 -0.882", "H -2.596 0.030 -2.098", "H -1.847 1.446 1.347", "H -1.866 2.668 2.303", "H -1.562 -1.174 -2.063", "H 1.876 -1.689 -2.979", "H -0.250 2.748 0.625", "H 1.244 2.243 0.693"], "intermediate 1": ["O -2.195 -1.039 0.799", "Si -1.176 -1.721 -0.283", "O -1.654 -3.283 -0.484", "O 0.333 -1.806 0.369", "O -1.155 -0.927 -1.689", "Ga -0.484 0.668 -2.276", "O -0.230 1.828 -0.771", "O -1.023 1.479 3.287", "O 1.116 0.365 -3.128", "F -2.030 1.557 0.878", "F -1.715 1.527 -3.297", "O 2.408 -0.941 -1.168", "O 1.063 -0.163 2.533", "O 2.026 1.313 0.432", "H -2.182 -0.043 0.853", "H -2.566 -3.443 -0.769", "H 1.104 -1.577 -0.211", "H -0.989 1.758 -0.062", "H 1.734 0.867 1.268", "H 1.550 1.179 -3.423", "H 0.705 -0.800 1.877", "H -1.686 1.065 3.859", "H 3.162 -1.486 -1.439", "H 2.045 -0.517 -1.992", "H 0.288 0.361 2.849", "H -1.457 1.550 2.395", "H 0.654 1.663 -0.291", "H 2.356 0.567 -0.115"], "saddle 2": ["O -1.160 -2.738 1.356", "Si -0.504 -1.292 1.727", "O 1.098 -1.387 2.064", "O -1.126 -0.742 3.149", "O -0.794 -0.233 0.523", "Ga -0.546 -0.304 -1.302", "O 0.402 1.343 -1.710", "O -0.983 3.413 -0.930", "O 0.593 -1.580 -1.974", "F -1.485 -2.892 -1.093", "F -2.110 0.036 -2.156", "O 2.601 -1.449 -0.225", "O -2.216 2.029 1.043", "O 2.750 1.254 -0.548", "H -1.330 -2.865 0.349", "H 1.705 -1.460 1.287", "H -2.089 -0.764 3.250", "H -0.110 2.176 -1.445", "H 2.728 1.670 0.327", "H 0.056 -2.390 -1.813", "H -1.704 1.189 0.926", "H -1.642 3.676 -1.590", "H 3.326 -2.072 -0.382", "H 1.917 -1.608 -0.939", "H -1.999 2.338 1.935", "H -1.499 2.991 -0.192", "H 1.309 1.380 -1.264", "H 2.813 0.281 -0.373"], "intermediate 2": ["O -1.133 -2.706 1.397", "Si -0.410 -1.268 1.752", "O 1.183 -1.462 2.079", "O -0.991 -0.698 3.183", "O -0.672 -0.239 0.529", "Ga -0.725 -0.569 -1.327", "O 0.338 1.162 -1.711", "O -1.098 3.352 -1.090", "O 0.708 -1.516 -2.084", "F -1.762 -2.200 -1.110", "F -2.101 0.223 -2.259", "O 2.611 -1.470 -0.237", "O -2.069 2.016 1.062", "O 2.591 1.255 -0.230", "H -1.472 -2.713 0.468", "H 1.774 -1.530 1.288", "H -1.952 -0.648 3.284", "H -0.192 1.988 -1.533", "H 2.386 1.538 0.674", "H 0.442 -2.440 -2.199", "H -1.548 1.184 0.916", "H -1.824 3.508 -1.713", "H 3.361 -2.043 -0.455", "H 1.944 -1.561 -0.983", "H -1.758 2.364 1.911", "H -1.524 2.956 -0.286", "H 1.163 1.240 -1.157", "H 2.729 0.278 -0.167"], "saddle 3": ["O 0.667 -1.826 2.708", "Si 0.297 -0.283 2.283", "O -1.213 0.152 2.735", "O 1.235 0.753 3.151", "O 0.509 -0.120 0.677", "Ga 0.390 -1.420 -0.883", "O -1.368 -0.791 -1.213", "O -1.692 1.814 -1.635", "O 1.987 -0.702 -1.567", "F 0.557 -2.861 0.314", "F 0.244 -2.650 -2.350", "O 2.465 1.869 -1.800", "O -3.008 -0.647 0.895", "O 0.448 2.151 -0.176", "H 0.678 -2.418 1.918", "H -1.933 -0.136 2.111", "H -2.425 -0.756 0.091", "H -1.739 -1.298 -1.951", "H -0.385 2.159 -0.748", "H 2.200 -1.170 -2.388", "H 2.192 0.608 3.136", "H -1.632 0.822 -1.507", "H 3.323 2.062 -1.392", "H 2.351 0.870 -1.736", "H -3.349 -1.534 1.085", "H 0.479 1.085 0.244", "H -2.512 2.083 -1.192", "H 1.236 2.185 -0.808"], "intermediate 3": ["O 1.065 0.483 2.625", "Si -0.290 -0.336 2.252", "O -0.197 -1.933 2.540", "O -1.428 0.399 3.172", "O -0.639 -0.200 0.634", "Ga -0.242 -1.539 -1.033", "O -0.564 -2.915 0.189", "O -2.786 1.654 -2.114", "O 1.385 -0.617 -1.210", "F -1.758 -0.781 -1.784", "F 0.073 -2.661 -2.522", "O 1.438 2.063 -1.536", "O 2.999 -0.180 0.895", "O -0.917 2.237 -0.174", "H 1.850 0.289 2.040", "H -0.313 -2.482 1.700", "H -2.316 0.011 3.193", "H -0.239 -3.763 -0.147", "H -1.624 2.176 -0.860", "H 1.882 -1.009 -1.944", "H 3.571 0.562 0.648", "H -2.484 0.720 -2.028", "H 1.446 1.073 -1.429", "H 2.195 2.377 -1.020", "H 2.441 -0.359 0.088", "H -0.774 0.758 0.303", "H -3.703 1.654 -1.800", "H -0.071 2.317 -0.681"], "saddle 4": ["O 0.406 -0.099 3.177", "Si -1.011 -0.454 2.446", "O -1.257 -2.052 2.223", "O -2.107 0.135 3.523", "O -1.119 0.217 0.960", "Ga -0.104 -1.474 -1.460", "O -0.900 -2.672 -0.309", "O -0.589 1.904 -3.439", "O 1.420 -0.579 -0.902", "F 0.375 -2.384 -2.980", "F -1.371 -0.302 -2.082", "O 1.317 2.126 -1.410", "O 2.462 -0.750 1.583", "O -0.315 2.750 0.646", "H 1.215 -0.332 2.646", "H -1.120 -2.360 1.278", "H -3.045 0.004 3.322", "H -0.576 -3.573 -0.461", "H -1.019 3.330 0.320", "H 2.166 -0.840 -1.464", "H 2.066 -0.720 0.671", "H -0.914 1.074 -3.024", "H 0.718 2.149 -2.191", "H 1.387 1.161 -1.205", "H 2.720 -1.675 1.715", "H -0.855 1.170 0.851", "H -0.241 1.633 -4.302", "H 0.293 2.612 -0.131"], "the products' complex": ["O 1.886 -2.184 -2.898", "Si 0.789 -1.653 -1.799", "O -0.101 -2.943 -1.327", "O 1.575 -0.992 -0.518", "O -0.100 -0.541 -2.585", "Ga -1.649 1.611 0.094", "O -0.816 1.446 1.740", "O 2.158 1.754 -0.584", "O -0.513 1.741 -1.334", "F -2.737 0.145 -0.172", "F -2.841 2.993 0.125", "O -1.929 -2.289 0.569", "O 1.653 2.505 2.040", "O 0.279 -1.064 1.801", "H 2.458 -2.924 -2.644", "H -0.809 -2.784 -0.653", "H 1.122 -1.030 0.377", "H 2.078 0.775 -0.552", "H -0.491 -1.620 1.557", "H 0.715 2.185 1.982", "H 1.587 3.468 2.132", "H 0.422 1.887 -1.055", "H -2.335 -1.431 0.302", "H -2.659 -2.868 0.833", "H -0.296 0.330 -2.121", "H 2.080 2.042 0.356", "H -1.425 1.594 2.479", "H -0.101 -0.151 1.853"], "intermediate 4": ["O -3.256 -0.324 0.605", "Si -2.241 0.697 -0.149", "O -2.907 1.257 -1.538", "O -1.882 2.046 0.681", "O -0.854 -0.173 -0.430", "Ga 0.005 -1.894 0.556", "O -1.715 -2.328 1.121", "O 1.048 1.078 -1.619", "O 1.033 -0.525 1.516", "F 0.239 1.719 2.079", "F 0.946 -3.175 1.562", "O 1.715 2.942 0.274", "O 0.680 -2.431 -1.090", "O 2.895 -0.966 -1.550", "H 1.504 -0.889 2.282", "H -3.355 0.622 -2.115", "H -1.085 1.974 1.284", "H -2.795 -1.164 0.916", "H 2.136 -1.593 -1.398", "H 0.670 0.421 1.765", "H 1.165 2.553 1.003", "H 1.792 0.429 -1.646", "H 1.321 3.808 0.093", "H 3.280 -1.228 -2.399", "H 0.133 -2.080 -1.809", "H -0.100 0.322 -0.923", "H -1.705 -2.882 1.915", "H 1.333 1.784 -0.986"], "saddle 5": ["O -2.053 -1.872 0.722", "Si -1.963 -0.781 -0.488", "O -2.227 -1.495 -1.930", "O -3.040 0.429 -0.344", "O -0.429 -0.127 -0.438", "Ga 0.976 -0.591 0.833", "O 0.281 -1.866 2.007", "O 0.092 0.890 2.077", "O 2.533 0.411 0.951", "F -1.863 2.221 1.104", "F 1.698 -1.872 -0.404", "O 2.137 2.843 -0.102", "O 0.033 -3.027 -2.162", "O -0.317 2.242 -0.948", "H -1.252 -1.962 1.314", "H -1.495 -2.123 -2.162", "H -2.726 1.167 0.258", "H 0.677 -2.731 1.823", "H 0.741 1.529 2.408", "H 3.252 -0.045 0.487", "H 0.677 -2.602 -1.542", "H -0.683 1.432 1.717", "H 2.783 2.989 -0.810", "H 2.358 1.946 0.280", "H 0.463 -3.000 -3.030", "H -0.337 0.972 -0.756", "H 0.602 2.539 -0.680", "H -0.917 2.484 -0.185"]}, "run_times": ["search by a learned potential (OrbMol-v2) plus a model of solvation (28 atoms): 652 s on 32 vCPUs (AMD EPYC).", "convergence of saddles, with the descents to their ends, by B3LYP-D4 in C-PCM water, in PySCF, 11 runs (28 atoms): 316 to 1,768 s each on 16 vCPUs (AMD EPYC, Intel Xeon).", "relaxation of the lowest candidates by B3LYP-D4 in C-PCM water, in PySCF, 9 runs (28 atoms): 55 to 632 s each on 16 vCPUs (AMD EPYC, Intel Xeon).", "search by a learned potential (OrbMol-v2) plus a model of solvation, 5 runs (12 to 28 atoms): 138 to 3,153 s each on 16 vCPUs (AMD EPYC, Intel Xeon).", "vibrations by B3LYP-D4 in C-PCM water, in PySCF, 14 runs (28 atoms): 701 to 1,391 s each on 32 vCPUs (AMD EPYC, Intel Xeon).", "def2-TZVPD single points in PySCF, in four functionals in SMD water, and in ωB97M-V also in C-PCM and a vacuum, 17 runs (28 atoms): 659 to 1,052 s each on 8 vCPUs (AMD EPYC, Intel Xeon).", "relaxation of the lowest candidates by B3LYP-D4 in C-PCM water, in PySCF (16 atoms): 218 s on 8 vCPUs (AMD EPYC).", "vibrations by B3LYP-D4 in C-PCM water, in PySCF (16 atoms): 233 s on 16 vCPUs (AMD EPYC).", "relaxation of the lowest candidates by B3LYP-D4 in C-PCM water, in PySCF, 7 runs (2 to 12 atoms): 12 to 130 s each on 4 vCPUs (AMD EPYC, Intel Xeon).", "vibrations by B3LYP-D4 in C-PCM water, in PySCF, 6 runs (2 to 12 atoms): 7 to 189 s each on 4 vCPUs (AMD EPYC, Intel Xeon).", "def2-TZVPD single points in PySCF, in four functionals in SMD water, and in ωB97M-V also in C-PCM and a vacuum, 6 runs (2 to 16 atoms): 11 to 348 s each on 4 vCPUs (AMD EPYC, Intel Xeon).", "search by a learned potential (OrbMol-v2) plus a model of solvation, 3 runs (2 to 9 atoms): 11 to 208 s each on 4 vCPUs (AMD EPYC)."]}